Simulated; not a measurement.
{"material": "Pnma PtSi(011) on Fm-3m Au(111)", "family": "joints between two conductors", "design": {"substrate": "Au", "film": "PtSi", "fit": 1}, "method": "One abrupt interface between two stoichiometric slabs in vacuum, at 0 K, with the film strained to the substrate. Each crystal was relaxed beforehand in r²SCAN+rVV10 in VASP. The learned potential PET-MAD ranked its faces and endings, and with D3 chose the arrangement, and but for a ferromagnet set the film's thinning and inner displacements and each slab's far face, which DFT holds as they are. r²SCAN+rVV10 in our DFT code (PAW, 480 eV, dipole correction) relaxed up to 6 Å on each side of the interface, and the same atoms of each slab alone, for up to three pairs of endings. The values are those of the pair with the highest work of separation less what its two cuts cost in the potential.", "check_against_measurements": {"summary": "The works were compared with published values for 30 pairs. The 6 pairs of solid elements, whose values rest on estimated surface energies, were 0.27 J/m² off (root mean square), but the 24 of a metal on a carbide, nitride or boride, mostly measured as liquid drops and then raised by 28% (the median by which the solid metals' calculated surface energies exceed their liquids' measured surface tensions), were 1.3 J/m² too high on average, and their differences hardly beat predicting none (1.15 against 1.26 J/m²). The work functions of 41 faces, nearly all of elements, were 0.31 eV off, and 0.11 eV too low on average. Works between other compounds, and the distance, are unchecked. About a fifth of the library was added after this comparison: most of its magnets, ordered alloys and semimetals, every crystal of over 24 atoms, and those with Pr, Nd or a noble gas.", "properties": {"work of separation": {"bar": "missed, with an error in a change of 1.18 J/m², against a bar of 0.45 and 1.44 for predicting no change", "least_change_taken_as_resolved": "1.45 J/m²"}, "contact potential": {"bar": "missed, with an error in a change of 0.41 eV, against a bar of 0.30 and 0.82 for predicting no change", "least_change_taken_as_resolved": "0.45 eV"}}}, "warnings": ["Nothing tests whether the two crystals would react, or whether this interface could be grown. Other faces, endings or oxygen contents can give very different values."], "substrate": {"formula": "Au", "space_group": "Fm-3m", "lattice_lengths_A": [4.112, 4.112, 4.112], "face": "(111)", "cells_in_the_ending": 1, "outer_planes_before_relaxing": "Au, Au at 2.4 Å", "bare_work_function_eV": 5.23}, "film": {"formula": "PtSi", "space_group": "Pnma", "lattice_lengths_A": [5.611, 3.606, 5.932], "face": "(011)", "cells_in_the_ending": 1, "outer_planes_before_relaxing": "Si₂, Pt₂ at 0.9 Å, Pt₂ at 1.2 Å, Si₂ at 2.1 Å", "bare_work_function_eV": 5.1}, "fit": "3 cells of PtSi(011) on 15 of Au(111), with [11-1] along [01-1], in 109.8 Å² and 171 atoms; the film is strained by −2.1% and −4.0% in the plane and +3.6% along its normal", "values": {"work_of_separation_J_per_m2": 2.32, "shortest_distance_across_A": 2.38, "contact_potential_eV": -0.13}, "standard_errors": {}, "definitions": {"work_of_separation_J_per_m2": "The energy to part the interface into two relaxed slabs, with the film still strained.", "shortest_distance_across_A": "The shortest distance between an atom of the substrate and one of the film.", "contact_potential_eV": "The film's work function less the substrate's, on the bare faces that join."}, "search": ["the learned potential PET-MAD, with D3's dispersion, relaxed 32 placings, and has a work of separation of 2.40 J/m² for this one", "PtSi ends, before relaxing and in one cell of its face, in Si₂, Pt₂ at 0.9 Å, Pt₂ at 1.2 Å, Si₂ at 2.1 Å"], "other_endings": [], "bonding": "shortest distance across 2.38 Å (Si–Au, the film's atom first); contacts within 1.17 times their covalent radii and 0.7 Å of both atoms' shortest: Si–Au 13.7 per nm² at 2.38–2.78 Å, Pt–Au 10.0 per nm² at 2.91–3.17 Å", "structure": {"cell_A": [[-4.361, -7.554, 0.0], [10.176, -7.554, 0.0], [0.0, 0.0, 36.0]], "symbols": "Au Au Au Au Au Au Au Au Au Au Au Au Au Au Au Au Au Au Au Au Au Au Au Au Au Au Au Au Au Au Au Au Au Au Au Au Au Au Au Au Au Au Au Au Au Au Au Au Au Au Au Au Au Au Au Au Au Au Au Au Au Au Au Au Au Au Au Au Au Au Au Au Au Au Au Si Si Pt Pt Pt Pt Si Si Si Si Pt Pt Pt Pt Si Si Si Si Pt Pt Pt Pt Si Si Si Si Pt Pt Pt Pt Si Si Si Si Pt Pt Pt Pt Si Si Si Si Pt Pt Pt Pt Si Si Si Si Pt Pt Pt Pt Si Si Si Si Pt Pt Pt Pt Si Si Si Si Pt Pt Pt Pt Si Si Si Si Pt Pt Pt Pt Si Si Si Si Pt Pt Pt Pt Si Si Si Si Pt Pt Pt Pt Si Si", "substrate_atoms": 75, "positions_from_the_learned_potential_A": [[0.0, -8.4, 6.52], [0.0, -10.08, 8.94], [1.45, -9.23, 11.31], [0.01, -8.41, 13.68], [0.02, -10.07, 16.34], [-1.45, -5.88, 6.52], [-1.45, -7.56, 8.94], [0.0, -6.71, 11.31], [-1.47, -5.85, 13.68], [-1.49, -7.51, 15.93], [7.27, -10.91, 6.52], [-2.91, -5.04, 8.94], [-1.45, -4.2, 11.31], [7.28, -10.92, 13.66], [7.28, -12.57, 16.29], [4.36, -10.91, 6.52], [4.36, -12.59, 8.94], [5.81, -11.75, 11.31], [4.35, -10.93, 13.66], [4.39, -12.63, 16.23], [2.91, -8.4, 6.52], [2.91, -10.08, 8.94], [4.36, -9.23, 11.31], [2.91, -8.41, 13.71], [2.9, -10.02, 16.08], [1.46, -5.88, 6.52], [1.45, -7.56, 8.94], [2.91, -6.71, 11.31], [1.48, -5.89, 13.68], [1.45, -7.62, 16.12], [0.0, -3.36, 6.52], [0.0, -5.04, 8.94], [1.45, -4.2, 11.31], [0.03, -3.37, 13.7], [0.02, -5.03, 16.07], [8.72, -8.4, 6.52], [-1.45, -2.52, 8.94], [0.0, -1.68, 11.31], [8.71, -8.37, 13.73], [-1.42, -2.59, 16.0], [5.82, -8.4, 6.52], [5.81, -10.08, 8.94], [7.27, -9.23, 11.31], [5.83, -8.35, 13.68], [5.77, -9.97, 15.92], [4.36, -5.88, 6.52], [4.36, -7.56, 8.94], [5.81, -6.71, 11.31], [4.37, -5.86, 13.68], [4.34, -7.55, 16.11], [2.91, -3.36, 6.52], [2.91, -5.04, 8.94], [4.36, -4.2, 11.31], [2.91, -3.33, 13.73], [2.91, -4.94, 16.08], [-2.91, -8.4, 6.52], [1.45, -2.52, 8.94], [-1.45, -9.23, 11.31], [-2.94, -8.4, 13.67], [1.47, -2.55, 16.23], [5.82, -13.43, 6.52], [0.0, -0.0, 8.94], [-2.91, -6.71, 11.31], [5.81, -13.42, 13.76], [5.79, -15.06, 16.16], [7.27, -5.88, 6.52], [7.27, -7.56, 8.94], [8.72, -6.71, 11.31], [7.3, -5.89, 13.73], [7.25, -7.58, 16.45], [1.46, -10.91, 6.52], [5.81, -5.04, 8.94], [2.91, -11.75, 11.31], [1.43, -10.91, 13.72], [5.86, -5.09, 16.05], [6.9, -7.73, 29.48], [3.43, -8.14, 29.48], [3.16, -13.08, 28.59], [5.35, -9.33, 28.58], [4.92, -6.63, 28.35], [2.7, -10.34, 28.34], [5.58, -4.46, 27.49], [2.7, -6.43, 27.48], [5.25, -8.29, 26.45], [8.15, -6.37, 26.45], [5.93, -6.17, 25.54], [3.77, -9.98, 25.54], [3.29, -7.26, 25.16], [1.11, -11.01, 25.17], [3.94, -5.1, 24.24], [3.01, -12.17, 24.23], [3.61, -8.99, 23.28], [6.47, -7.0, 23.28], [4.25, -6.85, 22.35], [8.39, -8.13, 22.41], [3.55, -12.98, 21.98], [3.79, -4.13, 22.01], [2.29, -5.82, 21.1], [5.7, -5.23, 21.06], [8.25, -7.12, 20.1], [4.84, -7.66, 20.05], [4.54, -12.51, 19.21], [6.79, -8.8, 19.26], [6.31, -6.06, 18.88], [2.21, -4.77, 18.97], [2.6, -11.43, 18.0], [4.09, -5.97, 17.98], [-1.34, -5.21, 29.48], [5.37, -13.18, 29.48], [-0.72, -3.01, 28.59], [-2.89, -6.81, 28.58], [6.85, -11.66, 28.35], [9.0, -7.82, 28.34], [7.52, -9.5, 27.49], [4.64, -11.47, 27.48], [-2.98, -5.77, 26.45], [-0.09, -3.85, 26.45], [7.86, -11.2, 25.54], [5.71, -15.01, 25.54], [5.22, -12.29, 25.16], [7.41, -8.5, 25.17], [5.88, -10.14, 24.24], [-0.86, -2.09, 24.23], [5.54, -14.02, 23.28], [-1.76, -4.49, 23.28], [6.2, -11.88, 22.35], [0.16, -5.62, 22.38], [-0.33, -2.92, 21.98], [5.74, -9.16, 22.01], [4.23, -10.83, 21.1], [7.64, -10.27, 21.06], [0.03, -4.61, 20.06], [6.78, -12.68, 20.06], [0.67, -2.44, 19.22], [-1.46, -6.29, 19.24], [-1.93, -3.54, 18.87], [4.15, -9.8, 18.95], [8.87, -8.83, 18.02], [6.03, -11.09, 17.99], [0.6, -10.25, 29.48], [1.49, -3.11, 29.48], [1.22, -8.05, 28.59], [3.41, -4.3, 28.58], [-1.38, -9.15, 28.35], [0.76, -5.3, 28.34], [-0.72, -6.98, 27.49], [0.77, -1.4, 27.48], [3.32, -3.25, 26.45], [1.85, -8.88, 26.45], [-0.37, -8.68, 25.54], [1.84, -4.94, 25.54], [1.35, -2.22, 25.16], [-0.83, -5.98, 25.17], [-2.36, -7.62, 24.24], [1.07, -7.13, 24.23], [1.67, -3.96, 23.28], [0.18, -9.53, 23.27], [2.32, -1.82, 22.36], [2.1, -10.64, 22.37], [1.61, -7.95, 21.98], [-2.5, -6.65, 22.04], [0.35, -0.77, 21.15], [-0.6, -7.75, 21.07], [1.97, -9.63, 20.04], [2.91, -2.61, 20.05], [2.6, -7.47, 19.19], [4.85, -3.76, 19.22], [-0.0, -8.57, 18.88], [-4.11, -7.29, 19.03], [0.61, -6.33, 18.03], [-2.24, -8.48, 18.01]], "relaxed_positions_A": [[0.0, -8.4, 6.52], [0.0, -10.08, 8.94], [1.45, -9.23, 11.31], [0.01, -8.4, 13.65], [0.01, -10.07, 16.28], [-1.45, -5.88, 6.52], [-1.45, -7.56, 8.94], [0.0, -6.71, 11.31], [-1.48, -5.84, 13.64], [-1.54, -7.49, 15.89], [7.27, -10.91, 6.52], [-2.91, -5.04, 8.94], [-1.45, -4.2, 11.31], [7.27, -10.9, 13.64], [7.24, -12.55, 16.26], [4.36, -10.91, 6.52], [4.36, -12.59, 8.94], [5.81, -11.75, 11.31], [4.34, -10.93, 13.63], [4.35, -12.61, 16.16], [2.91, -8.4, 6.52], [2.91, -10.08, 8.94], [4.36, -9.23, 11.31], [2.91, -8.39, 13.67], [2.88, -10.0, 16.04], [1.46, -5.88, 6.52], [1.45, -7.56, 8.94], [2.91, -6.71, 11.31], [1.46, -5.88, 13.65], [1.42, -7.61, 16.07], [0.0, -3.36, 6.52], [0.0, -5.04, 8.94], [1.45, -4.2, 11.31], [0.03, -3.36, 13.66], [0.0, -5.04, 16.05], [8.72, -8.4, 6.52], [-1.45, -2.52, 8.94], [0.0, -1.68, 11.31], [8.69, -8.37, 13.73], [-1.42, -2.61, 15.96], [5.82, -8.4, 6.52], [5.81, -10.08, 8.94], [7.27, -9.23, 11.31], [5.82, -8.34, 13.65], [5.75, -9.95, 15.91], [4.36, -5.88, 6.52], [4.36, -7.56, 8.94], [5.81, -6.71, 11.31], [4.35, -5.84, 13.65], [4.33, -7.53, 16.07], [2.91, -3.36, 6.52], [2.91, -5.04, 8.94], [4.36, -4.2, 11.31], [2.91, -3.31, 13.7], [2.89, -4.95, 16.03], [-2.91, -8.4, 6.52], [1.45, -2.52, 8.94], [-1.45, -9.23, 11.31], [-2.97, -8.39, 13.64], [1.48, -2.54, 16.19], [5.82, -13.43, 6.52], [0.0, -0.0, 8.94], [-2.91, -6.71, 11.31], [5.82, -13.4, 13.72], [5.77, -15.04, 16.1], [7.27, -5.88, 6.52], [7.27, -7.56, 8.94], [8.72, -6.71, 11.31], [7.3, -5.88, 13.68], [7.26, -7.58, 16.42], [1.46, -10.91, 6.52], [5.81, -5.04, 8.94], [2.91, -11.75, 11.31], [1.42, -10.9, 13.7], [5.85, -5.1, 15.99], [6.91, -7.72, 29.47], [3.45, -8.14, 29.47], [3.18, -13.08, 28.58], [5.36, -9.33, 28.57], [4.93, -6.62, 28.34], [2.72, -10.33, 28.33], [5.6, -4.45, 27.48], [2.72, -6.42, 27.47], [5.27, -8.28, 26.44], [8.16, -6.36, 26.44], [5.94, -6.16, 25.53], [3.79, -9.97, 25.53], [3.3, -7.25, 25.15], [1.12, -11.01, 25.16], [3.96, -5.1, 24.23], [3.03, -12.16, 24.22], [3.62, -8.99, 23.26], [6.48, -7.0, 23.27], [4.27, -6.86, 22.33], [8.39, -8.12, 22.37], [3.57, -12.96, 21.98], [3.82, -4.14, 22.0], [2.32, -5.81, 21.07], [5.72, -5.21, 21.04], [8.24, -7.13, 20.07], [4.83, -7.67, 20.02], [4.53, -12.52, 19.19], [6.78, -8.82, 19.21], [6.31, -6.07, 18.87], [2.2, -4.77, 18.94], [2.61, -11.45, 17.95], [4.08, -5.97, 17.95], [-1.32, -5.21, 29.47], [5.39, -13.17, 29.47], [-0.7, -3.0, 28.58], [-2.87, -6.81, 28.57], [6.87, -11.66, 28.34], [9.01, -7.81, 28.33], [7.53, -9.49, 27.48], [4.66, -11.46, 27.47], [-2.97, -5.77, 26.44], [-0.07, -3.84, 26.44], [7.88, -11.19, 25.53], [5.73, -15.01, 25.53], [5.24, -12.28, 25.15], [7.42, -8.49, 25.16], [5.9, -10.13, 24.23], [-0.85, -2.09, 24.22], [5.55, -14.02, 23.26], [-1.75, -4.48, 23.27], [6.21, -11.89, 22.33], [0.17, -5.6, 22.35], [-0.31, -2.9, 21.98], [5.76, -9.17, 22.0], [4.26, -10.83, 21.06], [7.66, -10.25, 21.04], [0.03, -4.61, 20.04], [6.78, -12.69, 20.04], [0.67, -2.44, 19.19], [-1.46, -6.3, 19.21], [-1.92, -3.55, 18.87], [4.14, -9.81, 18.91], [8.87, -8.85, 17.98], [6.04, -11.09, 17.98], [0.61, -10.24, 29.47], [1.51, -3.1, 29.47], [1.24, -8.04, 28.58], [3.43, -4.29, 28.57], [-1.37, -9.14, 28.34], [0.78, -5.29, 28.33], [-0.7, -6.97, 27.48], [0.78, -1.39, 27.47], [3.33, -3.25, 26.44], [1.86, -8.88, 26.44], [-0.36, -8.68, 25.53], [1.85, -4.93, 25.53], [1.36, -2.21, 25.15], [-0.82, -5.97, 25.16], [-2.34, -7.62, 24.23], [1.09, -7.12, 24.22], [1.68, -3.96, 23.26], [0.19, -9.52, 23.26], [2.34, -1.83, 22.32], [2.1, -10.63, 22.33], [1.63, -7.93, 21.98], [-2.48, -6.65, 22.03], [0.38, -0.77, 21.11], [-0.57, -7.74, 21.04], [1.96, -9.65, 20.01], [2.91, -2.62, 20.02], [2.61, -7.48, 19.17], [4.84, -3.77, 19.16], [0.01, -8.58, 18.86], [-4.11, -7.28, 18.99], [0.62, -6.35, 18.0], [-2.24, -8.47, 17.99]], "largest_force_eV_per_A": 0.019}, "run_times": ["structure search with the learned potential PET-MAD and D3 (171 atoms): 211 s on 16 vCPUs (AMD EPYC).", "r²SCAN+rVV10 relaxation of a slab in our DFT code, 3 runs (75 to 171 atoms): 180 to 382 s each on 16 vCPUs (AMD EPYC, Intel Xeon).", "r²SCAN+rVV10 single point of a slab in our DFT code (171 atoms): 307 s on 60 vCPUs (AMD EPYC).", "r²SCAN+rVV10 single point of a slab in our DFT code, 2 runs (75 to 96 atoms): 173 to 300 s each on 16 vCPUs (AMD EPYC)."]}